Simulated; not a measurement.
{"formula": "In(IO3)3", "space_group": "R-3", "property": "relaxed structure and formation energy", "method": {"name": "r²SCAN+rVV10", "program": "our DFT code", "known_error": "On layered crystals in our tests, it missed measured formation enthalpies by 0.08 eV per atom and volumes by 1.9% on average. Its competing phases and elements may have used one too. Put on one zero, their energies agreed within 0.13 meV per atom in nine of ten, but about one magnetic run in fifty ended in another state."}, "notes": ["A learned potential took the relaxation's first steps, and DFT finished it. No distortion of lower symmetry was looked for, except any that an order of spins or orbitals brings, so the crystal may be unstable against one.", "The values with spin–orbit coupling rest on a further run, with no atom moved. All the others leave it out. In our tests on six compounds, our DFT code and VASP differed by 0.01 eV per atom on average in the coupling's effect on the formation energy.", "The hull is built from a list of measured and predicted phases of these elements, in the same method. Most of those were relaxed by a learned potential and then loosely by DFT, which in a few left the potential's cell as it was.", "A label such as O1 counts that element's sites, in the structure's order.", "The formation energy is relative to fcc In, solid I₂ and O₂ molecules.", "The gap in r²SCAN+rVV10 is typically 20 to 30% too narrow, by our tests."], "structure": {"cell": {"a": 9.715, "c": 14.076}, "sites": [["In", "6c", 0, 0, 0.1766], ["I", "18f", 0.0049, 0.2971, 0.5822], ["O", "18f", 0.0311, 0.1862, 0.2728], ["O", "18f", 0.0301, 0.7547, 0.5432], ["O", "18f", 0.0454, 0.201, 0.9086]], "relaxed_in": "r²SCAN+rVV10", "before_relaxation": {"source": "a measured one from the Crystallography Open Database", "space_group": "R-3", "cell": {"a": 9.77, "c": 14.179}, "sites": [["In", "6c", 0, 0, 0.1767], ["I", "18f", 0.0041, 0.2995, 0.5808], ["O", "18f", 0.0275, 0.1848, 0.2717], ["O", "18f", 0.0269, 0.7525, 0.5431], ["O", "18f", 0.0429, 0.199, 0.9083]]}}, "values": {"formation_energy_eV_per_atom": -0.662, "energy_above_hull_meV_per_atom": 0, "cohesive_energy_eV_per_atom": 3.17, "band_gap_eV": 3.54, "gap_is_direct": false, "least_direct_gap_eV": 3.62, "density_g_per_cm3": 5.54, "volume_Å3_per_atom": 14.75, "magnetic_order": "none", "formation_energy_with_spin_orbit_eV_per_atom": -0.647, "band_gap_with_spin_orbit_eV": 3.51, "least_direct_gap_with_spin_orbit_eV": 3.58, "dimensions_of_bonding": 2, "is_polar": false, "nearest_neighbours_Å": {"I–O": 1.81, "In–O": 2.14}, "neighbours": {"In": "6 O (3 at 2.14 and 3 at 2.16 Å) [InO₆ octahedron, angles 85 to 94°]", "I": "3 O (1 at 1.81, 1 at 1.82 and 1 at 1.83 Å) [IO₃ trigonal pyramid]", "O1": "1 I at 1.83 Å and 1 In at 2.16 Å (I–O–In 130°)", "O2": "1 I at 1.82 Å", "O3": "1 I at 1.81 Å and 1 In at 2.14 Å (I–O–In 134°)"}, "lowest_mixture_of_other_formulas": [{"formula": "I2O5", "space_group": "P2_1/c", "share_of_atoms": 0.538, "formation_energy_eV_per_atom": -0.289, "structure_is_from": "the Materials Project"}, {"formula": "InIO4", "space_group": "P2_1/c", "share_of_atoms": 0.462, "formation_energy_eV_per_atom": -1.026, "structure_is_by_analogy": true}], "energy_above_that_mixture_meV_per_atom": -33}, "measured": ["Measured at an unlisted temperature: a = 9.770 Å and c = 14.179 Å (Liu et al., Crystal Growth & Design, 2008; COD 4503557). The relaxed volume is 1.8% smaller. In the measured cell, the relaxed fractional coordinates put every atom within 0.04 Å of its measured place.", "Measured: volume 15.03 Å³/atom (293 K, diffraction).", "Measured: volume 14.97 Å³/atom (293 K, diffraction)."], "notes_on_the_results": {"notes": ["Through its 6 O, In shares corners with 6 I. Through its 3 O, I shares corners with 2 In.", "The strongest bonds, judged by their lengths, form layers, and the shortest contact between those is O–O at 2.78 Å.", "Another structure of this formula, a measured one (COD 7202508) in space group P6_3, lies 16 meV per atom above the crystal.", "The relaxed crystal is itself among the listed phases, one from the Materials Project, and the Materials Project or the COD lists a sample in its space group.", "No moments survive from a start with parallel spins.", "The band gap is indirect, from a point near k = (0.07, 0.3, 0.94) to the zone-boundary point k = (0, 0, 1.5). The least direct gap lies at the zone-boundary point k = (0, 0, 1.5). Here k is in the reciprocal axes of the conventional cell."]}, "run_times": {"relaxation_and_ground_state": ["Our DFT code, r²SCAN+rVV10 single point (26 atoms, 3×3×3 k-mesh, spin-polarised): 7 s on 16 vCPUs (AMD EPYC).", "Our DFT code, r²SCAN+rVV10 single point (26 atoms, 3×3×3 k-mesh): 10 s on 4 vCPUs (AMD EPYC).", "Our DFT code, r²SCAN+rVV10 relaxation, 2 runs (26 atoms): 11 s (108 k-points, 2 steps) and 14 s (3×3×3 k-mesh, 8 steps) on 16 vCPUs (AMD EPYC).", "Our DFT code, r²SCAN+rVV10 single point with band energies, 2 runs (26 atoms, 32 k-points): 9 s (bands at 18 k-points) and 14 s (bands at 48 k-points) on 16 vCPUs (AMD EPYC).", "Our DFT code, r²SCAN+rVV10+SOC single point with band energies (26 atoms, 3×3×3 k-mesh, bands at 11 k-points): 16 s on 16 vCPUs (AMD EPYC).", "Together these used 20 vCPU-minutes."]}}